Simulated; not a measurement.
{"formula": "CaCoSi3", "space_group": "Cmmm", "property": "optical response and colour of a metal", "method": {"name": "r²SCAN", "program": "dft", "known_error": "In our tests on 21 metals, its reflectance near 633 nm missed the measured one by 4 percentage points in the median, but by 19 to 28 in copper, TiN and AuAl₂, and in an earlier test by 38 in VN."}, "notes": ["The spectrum is that of independent particles, without local fields or spin–orbit coupling. The free electrons' damping isn't calculated, but taken as 0.1 eV. The transitions between bands are smeared by 0.1 eV, and their lifetimes, which would smooth peaks and dips, are left out.", "A reflectance is a flat surface's at normal incidence, and the colour is that of its mirror reflection in daylight. They and ε are means over polarisations. The film is free-standing and has that mean ε, and the sunlight is AM1.5G. The sphere is far smaller than the wavelength, and a value for a range is a mean over photon energy. The dip is the lowest clear local minimum from 390 to 750 nm, and its place is only rough.", "The lowest plasmon is taken as the first energy at which ε₁ rises through zero with an ε₂ under 2, or under 5 if that zero is sharp. The strongest peak of energy loss can lie far higher. Over 8 eV ε₁ often grazes zero, so the plasmon can be many eV wide, and another zero could have counted. Its energy hasn't been tested against measurement.", "The remaining notes are on the crystal's structure and ground state.", "r²SCAN puts the magnetic metals Cr, Fe and Co too low in energy beside many of their compounds, so one that has been made can seem unstable, most of all where that element is among its competing phases."], "caution": "The crystal's structure or ground state is in some doubt; see the notes after the results.", "structure": {"cell": {"a": 3.878, "b": 21.087, "c": 4.071}, "sites": [["Ca", "4i", 0, 0.1685, 0], ["Co", "4j", 0, 0.3927, 0.5], ["Si", "4i", 0, 0.444, 0], ["Si", "4j", 0, 0.0559, 0.5], ["Si", "4j", 0, 0.2843, 0.5]], "relaxed_in": "r²SCAN", "starting_structure": "a calculated one from the Alexandria database"}, "values": {"unscreened_plasma_energy_of_free_electrons_eV": 4.14, "least_unscreened_plasma_energy_over_polarisations_eV": 3.18, "polarisation_of_plasmon_and_onset": "along a", "lowest_plasmon_eV": 16.75, "interband_onset_eV": null, "reflectance_percent": {"450 nm": 43, "550 nm": 36, "633 nm": 37, "650 nm": 39}, "permittivity_at_633_nm": {"ε1": 2.8, "ε2": 8.7}, "dip_in_reflectance": {"wavelength_nm": 570, "reflectance_percent": 35}, "interband_ε2": {"0.5 eV": 49, "0.75 eV": 32, "1 eV": 20, "1.25 eV": 16, "1.5 eV": 12, "2 eV": 8.4, "3 eV": 13, "5 eV": 9.6}, "colour_CIELAB": {"L*": 67, "a*": 3, "b*": -7, "C*": 8}, "sunlight_absorbed_by_an_opaque_piece_percent": 49, "daylight_through_a_10_nm_film_percent": 41, "width_of_hyperbolic_range_eV": 0.0, "absorption_of_a_small_sphere_in_water_um2_per_um3": {"400 to 700 nm": 15, "700 to 1350 nm": 9.3}, "mean_interband_ε2_from_800_to_2500_nm": 24}, "ground_state": {"method": "r²SCAN", "program": "dft", "energy_above_hull_meV_per_atom": 96, "magnetic_order": "none"}, "notes_on_the_results": {"notes": ["The free electrons' plasma energy is 4.14 eV (5.1 along a, 3.2 along b and 4.0 along c). The plasmon is given for light polarised along a, where the crystal conducts best. That polarisation's ε₁ first rises through zero at 1.71 eV, but with an ε₂ of 11 that is too damped to count as a plasmon. The lowest zero that is sharp, or has little loss, is the plasmon at 16.75 eV.", "Up to 8 eV, the mean ε₂ of the transitions between bands has a local peak of 14 at 2.8 eV. For light polarised along a, the ε₂ of the transitions between bands is already over 1 at 0.3 eV, the lowest energy that is looked at, so no onset is given. A clear window, in which it stays under 1 just above the plasmon, is looked for only where the plasmon lies under 5 eV.", "At 633 nm, by axis, ε is 2.5 + 9.3i along a, −0.90 + 8.3i along b and 6.8 + 8.4i along c. Depending on the polarisation, it reflects 37% along a, 42% along b and 33% along c, a contrast of 8 points by the unrounded values.", "Between 0.5 and 5 eV, a small sphere of it in water absorbs with its most prominent peak at 1.88 eV, where its cross-section for each volume is 17 μm² per μm³ and ε is −2.3 + 8.4i for the polarisation that absorbs most. By 5 eV that cross-section has risen further, to 48. The sphere's plasmon needs ε₁ near −3.5 and a small ε₂.", "From 3.70 eV to 5.46 eV, ε₁ is negative for one polarisation and positive for another, and that is the widest of several such stretches. But to count as hyperbolic it has to be larger in size than ε₂ in both, and no such range is 0.05 eV wide. Within that stretch it comes nearest at 3.98 eV, where ε is −3.4 + 13i along a, 1.3 + 14i along b and 2.7 + 11i along c.", "The remaining notes are on the crystal's structure and ground state.", "Another structure of this formula, one built by analogy with a form of CaIrSi₃, in space group I4mm, lies 30 meV per atom below the crystal."]}, "run_times": {"this_property": ["r²SCAN single point with independent-particle optics (10 atoms, 432 k-points, 112 bands, k·p interpolation between the k-points): 2.6 min on 4 vCPUs (Intel Xeon)."]}}